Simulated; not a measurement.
{"material": "amorphous SiO₂/largely crystalline HfO₂ with an oxide layer of 50% Gd and 50% Ho", "family": "dipole layers between amorphous silica and largely crystalline hafnia", "design": {"dopant": "Ho", "codopant": "Gd", "share": 50}, "added_cations_1e14_per_cm2": {"Gd": 3.63, "Ho": 3.63}, "method": "Learned potentials made this structure. NEP89 quenched the two films, and PET-MAD relaxed them, and then, with every mass set to 25 u, melted the middle of the stack at 5000 K, held it at 3200 K for 4.5 ps, cooled it to 1400 K in 9 ps and then to 100 K, and relaxed it. r²SCAN in VASP at 420 eV (PAW, Γ point, dipole correction) then relaxed it for up to 12 steps, towards 0.12 eV/Å. Atoms tagged 0 stayed where the potentials put them, and those tagged 2 moved as one body. A threshold shift is the vacuum step of a blank, which is the same stack with a layer of HfO₂, less this stack's. The learned potential is poor for open 4f shells, so it melted Y in place of Gd, and only the DFT relaxation tells the two apart. There Gd is trivalent, with its 4f electrons held in the core, so their levels are left out of the gap. The learned potential is poor for open 4f shells, so it melted Y in place of Ho, and only the DFT relaxation tells the two apart. There Ho is trivalent, with its 4f electrons held in the core, so their levels are left out of the gap. Our DFT code has no PAW file of Eu, Gd or Yb with 4f in the core, so VASP calculated these cells. The undoped ones are our DFT code's.", "check_against_measurements": "This method missed its check: for six elements, differences between mean shifts were 0.32 V off, where 0.25 was allowed and predicting no change gives 0.44. That supports a large change's direction, and not its size. The other quantities are unchecked. Measured with Gd alone, in other stacks: about −0.35 V from a cap of unknown dose, though +0.11 V without the gate's silicon overlayer (Caraveo-Frescas et al., Applied Physics Letters, 2012). No measured shift was compared for Ho.", "limits": "There is no silicon channel, gate metal or fixed charge, and the layer was put at the interface by hand. The potentials have no explicit long-range electrostatics. PET-MAD's energies favour large dipoles more than r²SCAN's do, so it probably exaggerates differences between layers. The slab's free faces can set its gap. The melt's height is fixed by an assumed volume for each oxide, which the added thickness mostly repeats.", "note": "This is one small glass. Its step scatters from glass to glass by 0.6 to 1.2 V, depending on the layer, so only the mean of many is a prediction. A state's shares are of its weight inside VASP's PAW spheres, and another division would give other shares.", "caution": "Some of these results are doubtful; see the notes after them.", "zero_of_the_shifts": "The blank only adds HfO₂ to HfO₂, which should shift nothing, yet its vacuum step lies 0.26 ± 0.05 V from that of the stack with no layer, for an unknown cause. So the zero of these shifts is unsure by about that much, and those from the blank were mostly more negative than the measured ones.", "threshold_shift_of_all_cells_V": {"mean": -0.358, "standard_error": 0.07, "cells": 127, "mean_from_the_stack_with_no_layer": -0.099}, "r2SCAN": {"vacuum_step_hafnia_less_silica_eV": -1.283, "slab_gap_eV": 4.534, "highest_filled_state_shares": {"O": 0.92, "Si": 0.0, "Hf": 0.05, "Gd": 0.02, "Ho": 0.01}, "lowest_empty_state_shares": {"O": 0.15, "Si": 0.0, "Hf": 0.84, "Gd": 0.0, "Ho": 0.0}, "threshold_shift_V": -0.306, "largest_force_left_eV_per_angstrom": 0.275, "dopants": {"Gd": {"effective_coordination_number": 5.34, "oxygen_bond_angstrom": 2.259, "share_of_its_oxygens_on_Si": 0.45, "share_of_its_oxygens_on_Hf": 0.45}, "Ho": {"effective_coordination_number": 5.21, "oxygen_bond_angstrom": 2.235, "share_of_its_oxygens_on_Si": 0.42, "share_of_its_oxygens_on_Hf": 0.47}}, "Si_O_Si_bridges": 41, "oxygens_on_one_Si": 13, "O_O_bonds": 0}, "structure_from_the_learned_potentials": {"cell_angstrom": [10.5, 10.5, 29.0], "elements": "O Si O O Si O O O O O O O Si Si O O Si Si O O Si O O O O O O Si Si O Si Si O Si Si Si O Si O O O Si Si O O O O O Si Si O O Si Si O O O O O O Si O O O O Si O O O O Si O O O O Hf O O Hf O O O O O O O Hf O O O O O O Hf O O O O Hf O O O Hf Hf O O Hf Hf O O O O O O O O Hf O Hf O Hf Hf O Hf O Hf O Hf O Hf Hf O Hf O O Hf O Hf Hf O O Hf O Hf O O Gd Ho Gd Gd Ho O Ho O O O O O O O O O Gd Ho", "tags": "11101010001001110000010010011111101100010101111100010010000101001011001012222211221111222121212211221211112221111112122212222121211121212221121111111111111111111111", "positions_angstrom": [[0.646, 1.773, 17.056], [4.543, 9.844, 11.85], [0.075, 1.83, 10.362], [10.174, 3.996, 5.097], [5.121, 2.299, 11.132], [6.128, 1.006, 5.574], [5.935, 1.312, 10.195], [4.032, 7.667, 8.198], [0.287, 7.834, 7.412], [8.171, 8.088, 7.762], [4.831, 1.018, 12.344], [9.475, 1.37, 5.488], [5.433, 10.312, 6.469], [3.355, 4.053, 9.414], [9.852, 8.436, 9.759], [9.012, 10.316, 11.28], [9.619, 8.668, 8.162], [2.504, 10.096, 6.73], [2.319, 4.42, 5.475], [2.261, 8.677, 5.928], [0.765, 8.012, 5.868], [6.77, 7.175, 9.734], [1.303, 0.606, 6.357], [10.314, 9.224, 5.257], [8.141, 7.808, 11.797], [5.412, 8.695, 6.151], [7.575, 3.194, 5.398], [0.35, 1.493, 15.471], [4.994, 1.618, 14.044], [3.195, 7.609, 10.543], [6.627, 7.697, 11.254], [9.01, 1.31, 10.636], [9.9, 4.254, 9.757], [4.936, 7.294, 6.894], [3.977, 6.32, 11.233], [0.468, 3.403, 10.596], [6.409, 2.52, 7.701], [6.594, 1.3, 8.762], [6.242, 6.45, 7.341], [1.831, 3.933, 9.902], [8.523, 5.543, 8.32], [9.43, 8.752, 11.32], [10.264, 0.127, 6.141], [8.166, 1.276, 9.231], [0.425, 3.837, 12.155], [3.956, 2.836, 13.856], [5.508, 6.659, 11.89], [4.647, 0.544, 15.156], [9.132, 2.937, 5.805], [0.816, 5.0, 5.729], [6.099, 10.469, 7.952], [3.902, 9.933, 10.349], [6.217, 2.586, 6.076], [9.75, 4.507, 8.194], [1.085, 0.074, 15.058], [9.269, 3.171, 7.409], [0.504, 5.069, 7.327], [4.152, 6.164, 6.017], [0.719, 6.55, 5.164], [5.986, 9.157, 11.562], [3.755, 4.588, 6.248], [3.304, 5.562, 12.464], [2.544, 9.824, 8.322], [3.454, 4.271, 7.812], [3.725, 9.281, 13.087], [7.463, 6.754, 8.334], [4.179, 5.303, 9.992], [8.443, 2.289, 11.768], [3.888, 0.28, 6.328], [4.923, 3.544, 5.749], [3.397, 8.744, 9.318], [9.679, 10.195, 7.604], [3.901, 2.491, 18.244], [2.693, 2.472, 21.883], [10.468, 2.464, 22.078], [4.097, 7.713, 22.373], [2.726, 0.715, 23.834], [7.977, 0.716, 23.835], [10.072, 4.237, 18.238], [4.173, 7.747, 16.448], [10.461, 5.96, 22.082], [7.971, 4.215, 23.849], [1.08, 5.854, 17.734], [7.714, 4.878, 14.12], [9.206, 7.6, 16.009], [3.72, 5.769, 18.166], [9.344, 4.211, 22.374], [2.721, 4.212, 23.844], [0.287, 0.709, 23.893], [1.281, 3.997, 19.464], [2.685, 5.958, 21.886], [6.4, 2.21, 18.068], [7.935, 5.958, 21.888], [7.592, 6.066, 19.794], [7.944, 2.474, 21.888], [10.468, 9.459, 22.075], [8.923, 9.68, 18.213], [3.811, 7.693, 20.084], [1.435, 2.463, 23.466], [7.974, 7.711, 23.839], [1.334, 7.58, 19.801], [5.533, 7.718, 23.903], [5.032, 7.837, 18.41], [10.313, 0.63, 18.546], [6.21, 9.506, 18.194], [9.074, 4.189, 20.162], [4.097, 4.215, 22.373], [6.686, 2.466, 23.47], [5.214, 9.463, 22.082], [1.656, 7.776, 15.341], [9.083, 0.734, 20.272], [1.353, 0.875, 19.84], [8.998, 7.727, 20.172], [3.775, 4.24, 20.269], [6.526, 0.714, 20.098], [0.283, 7.712, 23.898], [5.222, 4.209, 18.144], [5.537, 0.715, 23.896], [9.349, 7.709, 22.37], [5.53, 4.215, 23.902], [7.661, 9.455, 19.774], [4.103, 0.716, 22.37], [2.722, 7.711, 23.841], [6.681, 5.964, 23.474], [5.218, 2.467, 22.081], [7.691, 2.44, 19.818], [5.211, 5.966, 22.087], [2.345, 9.408, 19.705], [2.692, 9.462, 21.885], [2.378, 5.852, 19.716], [2.638, 6.399, 16.41], [9.018, 2.378, 18.294], [1.434, 9.459, 23.466], [3.857, 0.743, 20.27], [7.944, 9.462, 21.886], [2.629, 2.511, 19.814], [0.28, 4.21, 23.9], [9.354, 0.711, 22.368], [6.684, 9.463, 23.468], [6.076, 4.237, 16.341], [1.013, 9.525, 18.146], [1.43, 5.959, 23.47], [6.311, 6.224, 18.026], [5.082, 0.687, 18.658], [5.737, 3.534, 11.872], [3.923, 2.698, 10.122], [5.592, 4.519, 13.75], [3.197, 9.448, 15.188], [2.204, 4.037, 13.568], [10.187, 7.769, 18.164], [7.887, 5.871, 16.149], [8.904, 5.887, 18.256], [7.602, 2.495, 16.26], [6.443, 2.295, 14.301], [9.218, 1.389, 15.151], [9.159, 4.112, 16.392], [3.706, 9.649, 18.242], [6.535, 4.214, 19.692], [0.733, 2.772, 14.559], [6.474, 7.757, 20.012], [3.159, 5.046, 15.218], [10.489, 8.487, 12.476], [10.377, 8.724, 14.578], [9.137, 3.236, 13.468]]}, "structure_after_r2SCAN": {"cell_angstrom": [10.5, 10.5, 29.0], "elements": "O Si O O Si O O O O O O O Si Si O O Si Si O O Si O O O O O O Si Si O Si Si O Si Si Si O Si O O O Si Si O O O O O Si Si O O Si Si O O O O O O Si O O O O Si O O O O Si O O O O Hf O O Hf O O O O O O O Hf O O O O O O Hf O O O O Hf O O O Hf Hf O O Hf Hf O O O O O O O O Hf O Hf O Hf Hf O Hf O Hf O Hf O Hf Hf O Hf O O Hf O Hf Hf O O Hf O Hf O O Gd Ho Gd Gd Ho O Ho O O O O O O O O O Gd Ho", "tags": "11101010001001110000010010011111101100010101111100010010000101001011001012222211221111222121212211221211112221111112122212222121211121212221121111111111111111111111", "positions_angstrom": [[0.388, 2.265, 17.014], [4.515, 9.867, 11.862], [0.041, 1.812, 10.417], [10.174, 3.996, 5.097], [5.085, 2.274, 11.057], [6.128, 1.006, 5.574], [5.956, 1.264, 10.207], [4.032, 7.667, 8.198], [0.287, 7.834, 7.412], [8.171, 8.088, 7.762], [4.74, 1.057, 12.298], [9.475, 1.37, 5.488], [5.433, 10.312, 6.469], [3.342, 4.026, 9.397], [9.846, 8.473, 9.762], [8.903, 10.34, 11.294], [9.619, 8.668, 8.162], [2.504, 10.096, 6.73], [2.319, 4.42, 5.475], [2.261, 8.677, 5.928], [0.765, 8.012, 5.868], [6.774, 7.217, 9.728], [1.303, 0.606, 6.357], [10.314, 9.224, 5.257], [8.136, 7.829, 11.794], [5.412, 8.695, 6.151], [7.575, 3.194, 5.398], [0.187, 1.798, 15.429], [4.875, 1.708, 13.966], [3.09, 7.61, 10.491], [6.618, 7.739, 11.246], [8.951, 1.334, 10.659], [9.905, 4.244, 9.732], [4.936, 7.294, 6.894], [3.919, 6.362, 11.16], [0.422, 3.388, 10.594], [6.409, 2.52, 7.701], [6.594, 1.3, 8.762], [6.242, 6.45, 7.341], [1.858, 3.871, 10.024], [8.523, 5.543, 8.32], [9.404, 8.797, 11.308], [10.264, 0.127, 6.141], [8.168, 1.3, 9.221], [0.236, 3.954, 12.088], [3.826, 2.907, 13.737], [5.448, 6.708, 11.816], [4.514, 0.764, 15.209], [9.132, 2.937, 5.805], [0.816, 5.0, 5.729], [6.099, 10.469, 7.952], [3.945, 9.892, 10.331], [6.217, 2.586, 6.076], [9.75, 4.507, 8.194], [1.066, 0.48, 15.024], [9.269, 3.171, 7.409], [0.504, 5.069, 7.327], [4.152, 6.164, 6.017], [0.719, 6.55, 5.164], [5.98, 9.182, 11.65], [3.755, 4.588, 6.248], [3.291, 5.628, 12.427], [2.544, 9.824, 8.322], [3.454, 4.271, 7.812], [3.654, 9.388, 13.098], [7.463, 6.754, 8.334], [4.138, 5.293, 9.978], [8.386, 2.342, 11.76], [3.888, 0.28, 6.328], [4.923, 3.544, 5.749], [3.38, 8.744, 9.295], [9.679, 10.195, 7.604], [3.439, 2.756, 17.755], [2.148, 2.699, 21.381], [9.922, 2.691, 21.576], [3.552, 7.94, 21.871], [2.18, 0.942, 23.332], [7.432, 0.943, 23.332], [9.671, 4.399, 17.828], [3.839, 7.866, 16.067], [9.916, 6.187, 21.58], [7.426, 4.442, 23.347], [0.672, 6.003, 17.364], [7.498, 5.165, 13.716], [8.836, 7.831, 15.611], [3.311, 6.023, 17.808], [8.799, 4.438, 21.871], [2.176, 4.439, 23.342], [-0.259, 0.936, 23.391], [0.772, 4.228, 19.136], [2.14, 6.185, 21.384], [5.926, 2.466, 17.599], [7.389, 6.185, 21.386], [7.146, 6.264, 19.295], [7.399, 2.701, 21.386], [9.923, 9.686, 21.572], [8.435, 9.93, 17.781], [3.357, 8.018, 19.628], [0.89, 2.69, 22.964], [7.429, 7.938, 23.337], [0.918, 7.815, 19.307], [4.988, 7.945, 23.401], [4.608, 8.013, 18.001], [9.813, 0.871, 18.208], [5.711, 9.711, 17.751], [8.559, 4.413, 19.702], [3.552, 4.442, 21.871], [6.141, 2.693, 22.968], [4.669, 9.69, 21.579], [1.248, 8.159, 15.268], [8.543, 0.954, 19.817], [0.842, 1.073, 19.498], [8.507, 7.938, 19.694], [3.246, 4.425, 19.8], [6.007, 0.947, 19.571], [-0.262, 7.939, 23.396], [4.791, 4.426, 17.61], [4.992, 0.942, 23.394], [8.804, 7.936, 21.868], [4.985, 4.442, 23.4], [7.14, 9.682, 19.293], [3.558, 0.944, 21.867], [2.177, 7.938, 23.338], [6.136, 6.191, 22.971], [4.673, 2.694, 21.578], [7.143, 2.67, 19.361], [4.665, 6.193, 21.585], [1.895, 9.657, 19.209], [2.146, 9.689, 21.383], [1.887, 6.032, 19.272], [2.223, 6.634, 16.097], [8.55, 2.593, 17.904], [0.889, 9.686, 22.963], [3.361, 0.95, 19.716], [7.398, 9.689, 21.384], [2.116, 2.712, 19.297], [-0.265, 4.437, 23.397], [8.809, 0.938, 21.866], [6.139, 9.69, 22.965], [5.778, 4.454, 15.873], [0.515, 9.823, 17.727], [0.885, 6.186, 22.968], [5.897, 6.433, 17.555], [4.59, 0.922, 18.084], [5.657, 3.558, 11.726], [3.944, 2.628, 9.964], [5.355, 4.735, 13.491], [2.953, 9.691, 15.16], [2.049, 4.057, 13.398], [9.742, 7.988, 17.731], [7.576, 6.086, 15.713], [8.493, 6.044, 17.784], [7.325, 2.621, 15.964], [6.351, 2.346, 14.068], [9.098, 1.365, 15.185], [8.801, 4.262, 15.93], [3.191, 9.9, 17.639], [6.03, 4.442, 19.201], [0.415, 3.073, 14.483], [6.019, 7.948, 19.545], [2.77, 5.17, 15.067], [10.493, 8.625, 12.451], [10.026, 9.251, 14.447], [8.948, 3.537, 13.349]]}, "notes_on_the_results": {"known_limit": "Where our DFT code holds a lanthanide's 4f shell in the core, it uses pslibrary's PAW files with an added f projector. That projector was set by agreement with VASP, so a repeat in VASP isn't wholly independent. "}, "run_times": ["melt and quench of 2 cells with the learned potential PET-MAD, 64 runs (164 atoms): 2,110 to 5,670 s each on 4 vCPUs (AMD EPYC, Intel Xeon).", "r²SCAN relaxation in VASP, 128 runs (164 atoms): 1,532 to 10,243 s each on 16 vCPUs (AMD EPYC, Intel Xeon).", "HSE06 single point in VASP, 4 runs (164 atoms): 1,679 to 2,540 s each on 16 vCPUs (AMD EPYC, Intel Xeon)."]}